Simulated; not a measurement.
{"formula": "In3Sb", "space_group": "P6_3/mmc", "property": "Bader charges", "method": {"name": "r²SCAN+rVV10, with Bader's analysis of the density", "program": "our DFT code", "known_error": "In our tests on over 100 crystals, our DFT code's and VASP's mean charges of an element differed by 0.01 e in the median, and by about 0.3 e at most, in perchlorates, where our DFT code's match a calculation with all the electrons."}, "notes": ["A Bader charge is not an oxidation state: in a salt it's usually smaller, and in an alloy it also counts how the atoms share the space.", "Our own script averages the atoms' charges, and gives any maximum of the density on a bond between two like atoms of a non-metal or metalloid to those atoms.", "Electrons between the atoms, as in an electride, count as an atom's unless the density has a maximum there.", "The values leave out spin–orbit coupling."], "structure": {"cell": {"a": 6.954, "c": 5.137}, "sites": [["In", "6h", 0.8343, 0.6686, 0.25], ["Sb", "2c", "1/3", "2/3", 0.25]], "relaxed_in": "r²SCAN+rVV10", "starting_structure": "a calculated one from the Alexandria database"}, "values": {"mean_charges_e": {"In": 0.19, "Sb": -0.58}, "mean_basin_volumes_Å3": {"In": 25.1, "Sb": 32.4}}, "ground_state": {"method": "r²SCAN+rVV10", "program": "our DFT code", "energy_above_hull_meV_per_atom": 137, "magnetic_order": "none"}, "run_times": {"this_property": ["Our DFT code, r²SCAN+rVV10 single point with Bader charges (8 atoms, 490 k-points): 22 s on 4 vCPUs (Intel Xeon)."]}}